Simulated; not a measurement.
{"conductor": "Ir (fcc)", "grain_boundary": "asymmetric 26.5° boundary (7 -12 4)/(-13 -6 2) (Σ19)", "series": ["Asymmetric high-angle grain boundaries in Ir (fcc)", "The asymmetric 26.5° boundary (7 -12 4)/(-13 -6 2) (Σ19) in cubic conductors"], "method_of_the_energies": "Plane-wave PAW DFT in our DFT code, at 0 K, without vibrations or spin–orbit coupling. The periodic cell has 233 atoms, and two boundaries about 16 Å apart, which an inversion makes alike. r²SCAN relaxed its atoms (to 0.015 eV/Å, on a coarser mesh, and without the program's test for saddles) and its third vector. The energies are single points on a mesh of 20 k-points in the whole zone, in a single layer along the normal, with a Gaussian smearing of 0.15 eV extrapolated to none, and with the search for lower electronic states on. Those in PBEsol and RPBE are on r²SCAN's structures, scaled evenly to each method's own bulk volume. The plane waves fade out smoothly around 570 eV in r²SCAN, 450 eV in PBEsol and 450 eV in RPBE. The boundary's energy is the excess over the perfect crystal, on the same k-points in the plane, so that much of their error cancels.", "method_of_the_resistance": "Landauer transmission at zero bias between two semi-infinite perfect crystals, from plane-wave PAW DFT in our DFT code, in r²SCAN, PBEsol, LAK (the meta-GGA of Lebeda, Aschebrock and Kümmel) and PBEsol+SOC (with spin–orbit coupling), all on one structure. The junction's potential comes from a slab of 343 atoms, with about 15 Å or more of each crystal, k-points that span 38 Å or more, a Gaussian smearing of 0.1 eV and no search for lower electronic states. Each crystal's potential comes from a bulk run of its own. The plane waves fade out smoothly around 570 eV in r²SCAN, 330 eV in PBEsol, 570 eV in LAK and 330 eV in PBEsol+SOC. The conductance per area, G, is averaged over the electrons' energies at 300 K, with the atoms at rest, and is summed over 50 inequivalent k-points in r²SCAN, on a fixed mesh of 16×6. With G₁ and G₂ the perfect crystals' ballistic conductances, the specific resistance is 1/G − (1/G₁ + 1/G₂)/2, a formula that takes the arriving electrons' directions to be randomised. 1 fΩ m² is 10⁻¹⁵ Ω m². The junction is one boundary of the periodic cell, cut midway to the next on each side, and not relaxed again. The program's second, refined self-consistent run was left out.", "structure_found_by": "Learned potentials only proposed the structures. 2 independent searches, and one more from their best, made 2,069 trials on the learned NEP89 and PET-MAD-XS, many with annealing, that varied the grains' slide and the boundary's number of atoms. The learned PET-MAD ranked the best. r²SCAN relaxed 5 candidates, and this is the lowest that ended soundly, as the relaxation's mesh ranked them. No larger repeat was tried, and the search kept the boundary to a layer about 10 Å thick.", "tests": "These tests began from our usual meshes, which have a single layer of k-points along the normal. We tested one randomly drawn high-angle boundary in each of nine conductors, in r²SCAN. Grains about 1.7 times as thick changed the energy by at most 3%. Outside MoSi2, they changed the resistance by 4% in Cu and by under 2% in the rest. In six, 18 Å of each crystal in place of 11, and a finer sum over k-points, each changed the resistance by under 1%. MoSi2's changed by 7% with a longer slab and by 2% with a finer sum. Searches twice as long, from other seeds, changed the energy by at most 1.9% for eight boundaries in elemental metals and eight in compounds, but two of their resistances by 5 and 9%. For one boundary each in CoAl, RhAl, IrAl, NiSi and NiSi2, 22 Å of each crystal in place of 15 changed the resistance by at most 0.4%, though a crystal's potential had strayed by up to 0.5 eV. On 15 ordered grain boundaries in 11 conductors, 25 Å of each crystal in the slab changed the resistance by at most 0.5%. As a second code, SIESTA with TBtrans repeated 21 of our smaller general boundaries and faults in PBEsol, on the same structures and by the same formula. Of those, 9 had guests, and all were drawn at random. Our DFT code's whole resistance differed from SIESTA's by a median 0.9%, and by at most 19%.", "lab_check": "This method missed its lab check. As a share of what measured polycrystals show for each boundary crossed, which is itself uncertain by up to twofold, the median resistance of three to five clean general boundaries was about 110% in Al, 30% in Cu and 30% in Ni. Against less certain measurements it was about 110% in Ag, 50% in Au and 90% in Mo. In Zn the search gave too few boundaries to compare. Earlier studies by this method missed too, as real boundaries in bulk metals resisted more than the calculated ones. These energies haven't been compared with measurements.", "geometry": {"chosen": "At random, from the boundaries with unlike planes on the two sides that fit a small periodic cell, are turned by over 15° and lie over 10° from a symmetric one, leaving out those near Σ3 to Σ11. It stands for a general boundary, but isn't a draw from a real film's.", "lower grain": {"plane": "(7 -12 4)", "along_x": "[0 -1 -3]"}, "upper grain": {"plane": "(-13 -6 2)", "along_x": "[0 -1 -3]"}, "disorientation_deg": 26.5, "that_smallest_equivalent_rotation's_axis_from_the_boundary's_normal_deg": 22, "sigma": 19, "largest_strain_of_either_grain_in_the_plane_percent": 0.0, "r²SCAN_lattice_constants_A": [3.845, 3.845, 3.845]}, "energy_J_m2": {"r²SCAN": 2.09, "PBEsol": 2.29, "RPBE": 1.91}, "resistance": {"r²SCAN": {"specific_resistance_fOhm_m2": 0.609, "conductance_per_fOhm_m2": 0.9079, "perfect_crystal's_ballistic_conductance_per_fOhm_m2": {"lower grain": 2.01, "upper grain": 2.05}, "percent_of_channels_reflected": {"lower grain": 54.9, "upper grain": 55.7}, "percent_that_must_reflect_for_want_of_a_channel_at_the_same_wavevector_of_this_cell": {"lower grain": 2.0, "upper grain": 4.0}, "change_in_the_resistance_on_every_other_k_point_percent": -0.4}, "PBEsol": {"specific_resistance_fOhm_m2": 0.596, "conductance_per_fOhm_m2": 0.921, "perfect_crystal's_ballistic_conductance_per_fOhm_m2": {"lower grain": 2.03, "upper grain": 2.06}, "percent_of_channels_reflected": {"lower grain": 54.6, "upper grain": 55.2}, "percent_that_must_reflect_for_want_of_a_channel_at_the_same_wavevector_of_this_cell": {"lower grain": 2.0, "upper grain": 3.0}, "change_in_the_resistance_on_every_other_k_point_percent": -0.3}, "LAK": {"specific_resistance_fOhm_m2": 0.636, "conductance_per_fOhm_m2": 0.88, "perfect_crystal's_ballistic_conductance_per_fOhm_m2": {"lower grain": 1.98, "upper grain": 2.02}, "percent_of_channels_reflected": {"lower grain": 55.6, "upper grain": 56.4}, "percent_that_must_reflect_for_want_of_a_channel_at_the_same_wavevector_of_this_cell": {"lower grain": 2.0, "upper grain": 4.0}, "change_in_the_resistance_on_every_other_k_point_percent": -0.6}, "PBEsol+SOC": {"specific_resistance_fOhm_m2": 0.63, "conductance_per_fOhm_m2": 0.8722, "perfect_crystal's_ballistic_conductance_per_fOhm_m2": {"lower grain": 1.92, "upper grain": 1.95}, "percent_of_channels_reflected": {"lower grain": 54.6, "upper grain": 55.3}, "percent_that_must_reflect_for_want_of_a_channel_at_the_same_wavevector_of_this_cell": {"lower grain": 2.0, "upper grain": 4.0}, "change_in_the_resistance_on_every_other_k_point_percent": 0.6}}, "its_range_across_methods_as_percent_of_their_mean": 6.5, "resistivity_that_one_such_boundary_across_a_line_every_10_nm_would_add_uOhm_cm": {"r²SCAN": 6.09, "PBEsol": 5.96, "LAK": 6.36, "PBEsol+SOC": 6.3}, "resistance_over_that_of_a_wall_that_scatters_every_electron_at_random": {"r²SCAN": 1.2, "PBEsol": 1.2, "LAK": 1.3, "PBEsol+SOC": 1.2}, "copper_by_the_same_methods": {"of": "the same boundary", "specific_resistance_fOhm_m2": {"r²SCAN": 0.187, "PBEsol": 0.186, "LAK": 0.19}, "this_one's_over_that": {"r²SCAN": 3.3, "PBEsol": 3.2, "LAK": 3.3}}, "another_form_of_this_boundary": {"about": "In r²SCAN, the next form, as the relaxation's mesh ranked them.", "energy_J_m2": 2.1, "specific_resistance_fOhm_m2": 0.618}, "the_boundary": {"about": "In r²SCAN, against the perfect crystal with as many atoms. An atom is disturbed if its dozen or so nearest neighbours lie, as a root mean square, over 0.27 Å from their places on either side.", "repeat's_area_A2": 106.9, "excess_volume_A3_per_A2": 0.4, "disturbed_atoms_per_nm2": 38.4, "thickness_of_their_layer_A": 7.2, "change_in_pairs_within_3.28_A_per_nm2": {"Ir–Ir": -27.1}, "shortest_distances_A": {"Ir–Ir": {"here": 2.41, "in_the_bulk": 2.72}}, "roomiest_hole's_distance_to_its_atoms_A": {"here": 2.23, "in_the_bulk": 1.92}}, "structure": {"repeat_in_the_plane_A": [[6.0794, 0.0, 0.0], [1.2159, 17.5779, 0.0]], "lower_crystal": {"fills_the_heights_below_A": -0.067, "vectors_A": [[-6.0794, 0.0, 0.0], [-1.2159, -17.5779, 0.0], [3.0397, 6.5181, 0.133]], "atoms_A": [["Ir", 3.04, 0.0, 0.0]]}, "atoms_between_A": [["Ir", 3.04, 0.0, 0.0], ["Ir", 6.081, 6.517, 0.119], ["Ir", 3.03, 13.035, 0.25], ["Ir", 4.863, 1.964, 0.431], ["Ir", 1.825, 8.489, 0.53], ["Ir", 4.877, 15.032, 0.655], ["Ir", 0.605, 3.93, 0.788], ["Ir", 3.641, 10.467, 0.948], ["Ir", 6.689, 16.983, 1.075], ["Ir", 2.43, 5.913, 1.189], ["Ir", 5.471, 12.459, 1.316], ["Ir", 1.214, 1.37, 1.476], ["Ir", 4.258, 7.901, 1.591], ["Ir", 1.222, 14.437, 1.732], ["Ir", 3.044, 3.352, 1.863], ["Ir", 6.076, 9.88, 1.987], ["Ir", 3.044, 16.398, 2.126], ["Ir", 4.877, 5.343, 2.252], ["Ir", 1.817, 11.867, 2.39], ["Ir", 3.645, 0.783, 2.545], ["Ir", 0.604, 7.316, 2.641], ["Ir", 3.67, 13.851, 2.753], ["Ir", 5.468, 2.761, 2.935], ["Ir", 2.413, 9.291, 3.052], ["Ir", 5.464, 15.815, 3.23], ["Ir", 1.21, 4.753, 3.307], ["Ir", 4.275, 11.281, 3.453], ["Ir", 6.083, 0.191, 3.626], ["Ir", 3.039, 6.727, 3.691], ["Ir", 6.059, 13.253, 3.862], ["Ir", 1.827, 2.2, 3.985], ["Ir", 4.858, 8.706, 4.104], ["Ir", 1.794, 15.239, 4.247], ["Ir", 3.713, 4.15, 4.388], ["Ir", 6.673, 10.7, 4.522], ["Ir", 3.615, 17.193, 4.702], ["Ir", 2.47, 12.705, 4.809], ["Ir", 5.495, 6.15, 4.812], ["Ir", 4.255, 1.567, 5.111], ["Ir", 1.181, 8.108, 5.169], ["Ir", 4.202, 14.629, 5.269], ["Ir", 6.089, 3.612, 5.458], ["Ir", 3.037, 10.097, 5.545], ["Ir", 1.862, 5.476, 5.737], ["Ir", 6.024, 16.606, 5.893], ["Ir", 4.929, 12.037, 6.036], ["Ir", 0.594, 1.078, 6.037], ["Ir", 3.568, 7.54, 6.263], ["Ir", 2.519, 3.004, 6.447], ["Ir", 5.37, 9.419, 6.626], ["Ir", 1.714, 14.359, 6.659], ["Ir", 1.488, 11.705, 6.893], ["Ir", 4.266, 4.973, 6.897], ["Ir", 2.606, 0.232, 7.282], ["Ir", 5.488, 14.276, 7.347], ["Ir", 1.6, 9.182, 7.561], ["Ir", 4.884, 1.336, 7.865], ["Ir", 1.628, 6.526, 7.902], ["Ir", 5.351, 7.022, 8.042], ["Ir", 3.633, 10.788, 8.118], ["Ir", 3.136, 15.431, 8.296], ["Ir", 1.191, 2.422, 8.44], ["Ir", 5.916, 11.976, 8.689], ["Ir", 5.533, 16.498, 8.791], ["Ir", 3.658, 3.555, 8.92], ["Ir", 2.382, 12.945, 9.14], ["Ir", 3.175, 8.183, 9.203], ["Ir", 6.106, 4.707, 9.297], ["Ir", 0.652, -0.011, 9.297], ["Ir", 5.563, 9.35, 9.479], ["Ir", 4.863, 14.073, 9.785], ["Ir", 3.059, 1.102, 9.847], ["Ir", 2.488, 5.727, 10.063], ["Ir", 1.832, 10.436, 10.082], ["Ir", 1.281, 15.123, 10.223], ["Ir", 5.466, 2.224, 10.346], ["Ir", 4.949, 6.86, 10.56], ["Ir", 4.236, 11.537, 10.638], ["Ir", 3.666, 16.228, 10.803], ["Ir", 1.83, 3.295, 10.873], ["Ir", 1.26, 7.969, 11.058], ["Ir", 6.699, 12.64, 11.154], ["Ir", 6.099, 17.312, 11.285], ["Ir", 4.306, 4.388, 11.414], ["Ir", 3.68, 9.078, 11.587], ["Ir", 3.047, 13.721, 11.709], ["Ir", 1.214, 0.826, 11.842], ["Ir", 0.658, 5.471, 11.968], ["Ir", 6.094, 10.158, 12.074], ["Ir", 5.507, 14.837, 12.245], ["Ir", 3.661, 1.915, 12.378], ["Ir", 3.085, 6.58, 12.506], ["Ir", 2.444, 11.249, 12.643], ["Ir", 1.853, 15.915, 12.765], ["Ir", 6.108, 3.003, 12.897], ["Ir", 5.508, 7.679, 13.032], ["Ir", 4.896, 12.343, 13.151], ["Ir", 4.289, 17.012, 13.315], ["Ir", 2.482, 4.091, 13.427], ["Ir", 1.86, 8.767, 13.568], ["Ir", 1.233, 13.433, 13.7], ["Ir", 5.491, 0.527, 13.829], ["Ir", 4.908, 5.191, 13.955], ["Ir", 4.29, 9.865, 14.106], ["Ir", 3.674, 14.518, 14.233], ["Ir", 1.847, 1.613, 14.35], ["Ir", 1.25, 6.275, 14.482], ["Ir", 6.709, 10.951, 14.626], ["Ir", 6.106, 15.623, 14.771], ["Ir", 4.286, 2.711, 14.895], ["Ir", 3.684, 7.372, 15.038], ["Ir", 3.064, 12.043, 15.147], ["Ir", 2.452, 16.707, 15.283], ["Ir", 0.64, 3.799, 15.422], ["Ir", 6.109, 8.472, 15.555], ["Ir", 5.498, 13.139, 15.705], ["Ir", 3.671, 0.231, 15.824]], "upper_crystal": {"fills_the_heights_above_A": 15.891, "vectors_A": [[6.0794, 0.0, 0.0], [1.2159, 17.5779, 0.0], [-0.6079, 4.6678, 0.133]], "atoms_A": [["Ir", 3.067, 4.895, 15.957]]}}, "run_times": ["r²SCAN relaxation of the bulk, in our DFT code (1 atoms): 6 s on 16 vCPUs (AMD EPYC).", "search for the boundary's low forms, on the learned potentials NEP89, PET-MAD-XS and PET-MAD, 3 runs: 1,942 to 1,969 s each on 32 vCPUs (AMD EPYC, Intel Xeon).", "r²SCAN relaxation of a form of the boundary, in our DFT code, 5 runs (224 to 248 atoms): 272 to 701 s each on 32 vCPUs (AMD EPYC, AMD EPYC 9755, Intel Xeon).", "r²SCAN single points of the grains' perfect crystals, in our DFT code, 2 runs (1 atoms): 12 to 37 s each on 16 vCPUs (AMD EPYC 9755, AMD EPYC 9R45).", "r²SCAN single point of the bicrystal, in our DFT code, 2 runs (224 to 233 atoms): 94 to 96 s each on one H100.", "PBEsol relaxation of the bulk, in our DFT code (1 atoms): 6 s on 16 vCPUs (AMD EPYC).", "PBEsol single point of the bicrystal, in our DFT code (233 atoms): 43 s on one H100.", "PBEsol single points of the grains' perfect crystals, in our DFT code (1 atoms): 31 s on 16 vCPUs (Intel Xeon 6975P-C).", "RPBE relaxation of the bulk, in our DFT code (1 atoms): 9 s on 16 vCPUs (AMD EPYC).", "RPBE single point of the bicrystal, in our DFT code (233 atoms): 45 s on one H100.", "RPBE single points of the grains' perfect crystals, in our DFT code (1 atoms): 43 s on 16 vCPUs (Intel Xeon 6975P-C).", "r²SCAN transmission in our DFT code, 2 runs (339 to 343 atoms): 415 to 472 s each on one H100.", "PBEsol transmission in our DFT code (343 atoms): 327 s on one H100.", "LAK transmission in our DFT code (343 atoms): 437 s on one H100.", "transmission in our DFT code, with no result as it ran out of memory: 159 s on one H100.", "PBEsol+SOC transmission in our DFT code, in which at least one calculation stopped for want of memory: 1,010 s on 32 vCPUs (AMD EPYC).", "PBEsol+SOC transmission in our DFT code (343 atoms): 2,744 s on one H100."]}